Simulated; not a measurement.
{"formula": "Pd3P2S8", "space_group": "P-3m1", "property": "Seebeck coefficient against doping and temperature", "of": {"carriers": "holes"}, "method": {"name": "Boltzmann equation at a constant relaxation time, on HSE06's bands with spin–orbit coupling, as our own script fitted them to its levels and r²SCAN's", "program": "The DFT code and BoltzTraP2 26.3.1"}, "notes": ["BoltzTraP2 interpolated the bands from 97 k-points that symmetry leaves distinct, and misses further points near the edges by about 2 meV.", "Each mass is that of one parabolic band with as many holes and the same conductivity or Seebeck coefficient.", "The values without an axis are for grains of all orientations side by side.", "While one sign of carrier conducts, the coefficient depends on how the relaxation time changes with energy, and not on its length. The second set of values has scattering in proportion to the density of states, which in doped crystals missed measurements by more, nearly always falling short, and sometimes had the wrong sign.", "Doping only moves the Fermi level in the static crystal's bands, which is crude at 10²¹ per cm³. Phonon drag and polarons are left out, and whether the crystal can be so doped or so heated isn't calculated.", "The remaining notes are on the crystal's structure and ground state.", "The gap in r²SCAN+rVV10 is typically 20 to 30% too narrow, by our tests."], "caution": "Some of these results are doubtful; see the notes after them.", "structure": {"cell": {"a": 6.882, "c": 7.242}, "sites": [["Pd", "3e", 0.5, 0, 0], ["P", "2d", "1/3", "2/3", 0.3333], ["S", "2d", "1/3", "2/3", 0.5972], ["S", "6i", 0.1794, 0.8206, 0.1872]], "relaxed_in": "r²SCAN+rVV10", "starting_structure": "a measured one from the Crystallography Open Database"}, "values": {"net_doping_per_cm3": [1e+18, 1e+19, 1e+20, 1e+21], "seebeck_coefficient_microvolt_per_K": {"300 K": [561, 366, 188, 77], "600 K": [683, 485, 293, 128], "900 K": [745, 546, 350, 167]}, "seebeck_coefficient_with_scattering_by_density_of_states_microvolt_per_K": {"300 K": [483, 288, 117, 20], "600 K": [592, 394, 204, 52], "900 K": [659, 461, 266, 92]}, "seebeck_coefficient_by_axis_microvolt_per_K": {"a": {"300 K": [559, 363, 186, 80], "600 K": [686, 488, 296, 135], "900 K": [752, 553, 358, 176]}, "c": {"300 K": [565, 369, 191, 71], "600 K": [678, 480, 287, 116], "900 K": [733, 534, 338, 151]}}, "conductivity_over_relaxation_time_1e18_per_ohm_m_s": {"300 K": [0.017, 0.17, 1.6, 14], "600 K": [0.014, 0.14, 1.4, 11], "900 K": [0.011, 0.11, 1.1, 9.1]}, "conductivity_over_relaxation_time_by_axis_1e18_per_ohm_m_s": {"a": {"300 K": [0.016, 0.16, 1.5, 13], "600 K": [0.013, 0.13, 1.3, 11], "900 K": [0.01, 0.1, 1.0, 8.8]}, "c": {"300 K": [0.019, 0.19, 1.9, 16], "600 K": [0.016, 0.16, 1.6, 13], "900 K": [0.012, 0.12, 1.2, 9.6]}}, "fermi_level_below_the_valence_band_top_eV": {"300 K": [-0.1, -0.04, 0.03, 0.17], "600 K": [-0.27, -0.15, -0.03, 0.13], "900 K": [-0.48, -0.3, -0.12, 0.09]}, "conductivity_mass_in_electron_masses": {"300 K": [1.7, 1.7, 1.8, 2.0], "600 K": [2.0, 2.0, 2.1, 2.5], "900 K": [2.6, 2.6, 2.6, 3.1]}, "seebeck_mass_in_electron_masses": {"300 K": [1.7, 1.7, 1.9, 2.7], "600 K": [2.2, 2.2, 2.2, 2.5], "900 K": [2.3, 2.3, 2.4, 2.4]}, "highest_power_factor_over_relaxation_time_1e10_W_per_m_K2_s": {"300 K": 8.4, "600 K": 19, "900 K": 26}, "doping_at_that_power_factor_per_cm3": {"300 K": 7e+20, "600 K": 7e+20, "900 K": 9e+20}, "seebeck_coefficient_at_that_power_factor_microvolt_per_K": {"300 K": 89, "600 K": 150, "900 K": 173}, "with_a_coefficient_of_at_least_100_microvolt_per_K": {"highest_power_factor_over_relaxation_time_1e10_W_per_m_K2_s": {"300 K": 8.2}, "doping_at_that_power_factor_per_cm3": {"300 K": 5e+20}, "seebeck_coefficient_at_that_power_factor_microvolt_per_K": {"300 K": 101}}, "gap_of_these_bands_eV": 2.54}, "ground_state": {"method": "r²SCAN+rVV10", "program": "dft", "energy_above_hull_meV_per_atom": 0, "magnetic_order": "none"}, "notes_on_the_results": {"notes": ["The bands are r²SCAN's, corrected by a fit to HSE06's own levels at 48 k-points. Near the edges the fit misses a point that is left out of it by about 10 meV, on average.", "The bands have a gap of 2.54 eV, against a gap of 1.62 eV in r²SCAN with spin–orbit coupling.", "Within 0.3 eV of their top, the valence bands have maxima at A (one valley), at A (one valley, 0.12 eV lower) and at K (2 valleys, 0.24 eV lower). Valleys with a barrier of under 15 meV between them count as one.", "The highest power factor is sought among the dopings of 10¹⁷ to 10²¹ per cm³ that give the coefficient the carriers' own sign, and leave the Fermi level within 0.5 eV of the gap. At 300 K its coefficient is under 100 μV/K in size, so the carriers' own conduction of heat would leave a poor thermoelectric."], "on_the_method": {"known_error": "In our only tests with gaps over 1 eV in r²SCAN, on three oxides and TiCoSb, whose gaps reach 2.2 eV, it fell short of all 14 measured coefficients, typically by a third."}}, "run_times": {"this_property": ["r²SCAN single point, 2 runs (13 atoms): 10 s (48 k-points) and 12 s (144 k-points) on 4 vCPUs (AMD EPYC).", "r²SCAN single point with band energies, 2 runs (13 atoms, 48 k-points): 9 s (bands at 19 k-points) and 13 s (bands at 40 k-points) on 4 vCPUs (AMD EPYC).", "r²SCAN+SOC single point with band energies, 5 runs (13 atoms, 48 k-points): from 10 s (bands at 6 k-points) to 42 s (bands at 108 k-points) on 16 vCPUs (AMD EPYC), summing to 87 s.", "Gaussian-process model of a hybrid's correction to the bands, 4 runs: 1 to 2 s each on 4 vCPUs (Intel Xeon), summing to 5 s.", "HSE06+SOC single point with band energies, 3 runs (13 atoms, 18 k-points, light settings): from 1.7 min (bands at 12 k-points) to 2.8 min (bands at 18 k-points) on 16 vCPUs (AMD EPYC), summing to 6.5 min.", "BoltzTraP2, band interpolation and Boltzmann transport (13 atoms, 12 bands, 97 irreducible k-points): 4 s on 4 vCPUs (Intel Xeon).", "BoltzTraP2, band interpolation and search for valleys (13 atoms, 12 bands, 97 irreducible k-points): 2 s on 4 vCPUs (Intel Xeon).", "Together these used 2.2 vCPU-hours."]}}